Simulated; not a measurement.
{"formula": "Cs2K2SI2", "space_group": "I4/mmm", "property": "spin–orbit splittings at the band edges", "method": {"name": "r²SCAN with spin–orbit coupling", "program": "dft", "known_error": "In our tests on 11 semiconductors with no atom heavier than tellurium, r²SCAN's split-off energies were typically 5% under the measured ones (in Carrier and Wei, arXiv:cond-mat/0403409), while its gaps are usually too narrow, and its spin splittings have had only one test against measurement (Sakano et al., arXiv:1205.3005)."}, "notes": ["The bands, and so the gap, were made self-consistent with spin–orbit coupling, with no atom moved.", "The crystal has an inversion, which with time reversal keeps every level twofold, so no band's spins are split.", "The remaining notes are on the crystal's structure and ground state.", "The gap in r²SCAN+rVV10 is typically 20 to 30% too narrow, by our tests."], "values": {"r²SCAN_gap_without_the_coupling_eV": 2.02, "r²SCAN_gap_with_the_coupling_eV": 2.0, "valence_top_at": "Γ", "conduction_bottom_at": "Γ", "valence_spin_splitting_meV": 0, "valence_spin_splitting_coefficient_α_eV_Å": 0, "conduction_spin_splitting_meV": 0, "conduction_spin_splitting_coefficient_α_eV_Å": 0}, "structure": {"cell": {"a": 5.869, "c": 19.491}, "sites": [["Cs", "4e", 0, 0, 0.1669], ["K", "4c", 0, 0.5, 0], ["S", "2a", 0, 0, 0], ["I", "4e", 0, 0, 0.3677]], "relaxed_in": "r²SCAN+rVV10", "starting_structure": "a calculated one from the Alexandria database"}, "ground_state": {"method": "r²SCAN+rVV10", "program": "dft", "energy_above_hull_meV_per_atom": 84, "magnetic_order": "none"}, "notes_on_the_results": {"notes": ["Without the coupling, the valence edge at Γ has three levels within 223 meV. With it, the second pair of levels there lies 46 meV lower than the first, and the third 248 meV lower. The closest fit to one threefold level has a split-off energy of 72 meV. That doesn't count as a value, since unrelated levels can fit an energy so far under their spread by chance.", "Without the coupling, the conduction edge isn't a threefold level that lies clear of the other bands, so it gets no split-off energy."]}, "run_times": {"this_property": ["r²SCAN single point, 2 runs (7 atoms): 6 s (32 k-points) and 10 s (147 k-points) on 4 vCPUs (Intel Xeon).", "r²SCAN single point with band energies, 4 runs (7 atoms, 32 k-points): from 5 s (bands at 6 k-points) to 15 s (bands at 39 k-points) on 4 vCPUs (Intel Xeon), summing to 32 s.", "r²SCAN+SOC single point with band energies (7 atoms, 32 k-points, with a search for the band edges over many further k-points): 11 s on 16 vCPUs (Intel Xeon).", "Together these used 6.1 vCPU-minutes."]}}